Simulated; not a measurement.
{"formula": "LaInTeO6", "space_group": "P312", "property": "band gap under pressure", "method": {"name": "r²SCAN, from cells of slightly less and more volume with the shape and atoms relaxed, at 0 K", "program": "dft", "known_error": "In our tests of r²SCAN on nine mostly stiff crystals without moments, the gap's dE/d ln V was on average 1.0 eV from the measured one and its dE/dP 7 meV per GPa, though a soft crystal's error per GPa can be many times that."}, "notes": ["The slopes leave out spin–orbit coupling, which can change them.", "The remaining notes are on the crystal's structure and ground state.", "The gap in r²SCAN is typically 20 to 30% too narrow, by our tests."], "values": {"gap_slope_with_pressure_meV_per_GPa": 41.3, "gap_slope_with_log_volume_eV": -5.29, "least_direct_gap_slope_with_log_volume_eV": -5.4, "hydrostatic_bulk_modulus_GPa": 128}, "structure": {"cell": {"a": 5.402, "c": 5.137}, "sites": [["La", "1a", 0, 0, 0], ["In", "1d", "1/3", "2/3", 0.5], ["Te", "1f", "2/3", "1/3", 0.5], ["O", "6l", 0.38, 0.0317, 0.7144]], "relaxed_in": "r²SCAN", "starting_structure": "a calculated one from the Alexandria database"}, "ground_state": {"method": "r²SCAN", "program": "dft", "energy_above_hull_meV_per_atom": 13, "band_gap_eV": 3.6, "band_gap_with_spin_orbit_eV": 3.59, "magnetic_order": "none"}, "notes_on_the_results": {"notes": ["With 2% less and more volume (steps of 0.02 in ln V), and the shape and atoms relaxed, the pressure changes by +2.67 and −2.46 GPa, which is a bulk modulus of 128 GPa. Each 1% of volume changes a by 0.20% and c by 0.59%.", "The r²SCAN gap changes by +104 meV when squeezed and by −108 meV when stretched, so dE/d ln V is −5.29 eV and dE/dP is 41.3 meV per GPa.", "The least direct gap changes by +108 meV when squeezed and by −108 meV when stretched, so its dE/d ln V is −5.40 eV and its dE/dP is 42.1 meV per GPa."]}, "run_times": {"this_property": ["r²SCAN relaxation in a fixed cell, 5 runs (9 atoms, 392 k-points): from 6 s (1 step) to 10 s (4 steps) on 16 vCPUs (AMD EPYC), summing to 42 s.", "r²SCAN single point with band energies, 3 runs (9 atoms, 81 k-points, bands at 40 k-points): 9 to 12 s each on 4 vCPUs (AMD EPYC), summing to 33 s.", "Together these used 13 vCPU-minutes."]}}